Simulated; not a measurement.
{"formula": "NaOsO3", "space_group": "Pnma", "property": "the thermal expansion, the Grüneisen parameter, and the volume and bulk modulus when warm", "method": {"name": "quasi-harmonic phonons, starting from the crystal as relaxed in r²SCAN", "program": "The DFT code; the learned potential PET-OMat", "settings": {"functional": "PBEsol", "axes": false}, "run_in": "PBEsol", "in_general": "Phonons at a few wavevectors are calculated with the crystal pulled and pushed, after relaxing it in the chosen functional. Grüneisen's relation gives the expansion, at the volume of 0 K. Further anharmonicity and magnetic disorder are left out. For 50 simple crystals at 300 K, PBEsol and r²SCAN were typically 5–10% off measurement, and one time in ten a quarter off (Adachi, 2009; Corruccini and Gniewek, 1961; others). The DFT code gives the forces and stresses. Our own scripts take the compliance and the phonons by finite differences, and sum over the modes. Learned potentials, on structures that they relaxed, usually guide the choice of wavevectors and swelling."}, "values": {"mean_linear_thermal_expansion_at_300_K_by_PBEsol_in_10⁻⁶/K": null, "mean_linear_thermal_expansion_from_300_to_1000_K_by_PBEsol_in_10⁻⁶/K": null, "mean_Grüneisen_parameter_at_300_K_by_PBEsol": null, "thermal_pressure_coefficient_at_300_K_by_PBEsol_in_MPa/K": null, "Reuss_bulk_modulus_at_300_K_by_PBEsol_in_GPa": null, "heat_capacity_at_constant_pressure_at_300_K_by_PBEsol_in_J/(K·mol_of_atoms)": null, "volume_at_300_K_with_vibrations_by_PBEsol_in_Å³_per_atom": null, "mean_linear_thermal_expansion_at_300_K_in_the_full_quasi-harmonic_approximation_by_PBEsol_in_10⁻⁶/K": null, "share_of_the_positive_part_of_the_expansion_at_300_K_that_modes_with_a_negative_Grüneisen_parameter_cancel_by_PBEsol_in_%": null}, "structure": {"cell": {"a": 5.376, "b": 7.562, "c": 5.314}, "sites": [["Na", "4c", 0.0387, 0.25, 0.491], ["Os", "4a", 0, 0, 0], ["O", "4c", 0.4869, 0.25, 0.5813], ["O", "8d", 0.2087, 0.5413, 0.7071]], "relaxed_in": "r²SCAN", "starting_structure": "a calculated one from the Materials Project"}, "notes_on_the_results": {"notes": ["Thermal expansion, quasi-harmonic to first order, in the DFT code with PBEsol, after relaxing the crystal again in that method, to 10.74 Å³ per atom. There it has lost its gap, so it is in another electronic state. Its largest moment there is 0.63 μB, where r²SCAN gave 1.04. The expansion isn't settled, since in at least one of its runs a moment ended 0.3 μB from its value in the relaxed crystal, because either the moments are delicate or that run settled in another magnetic state."]}, "run_times": {"this_calculation": ["PBEsol single point (20 atoms, 54 k-points, spin-polarised): 12 s on 4 vCPUs (AMD EPYC).", "PBEsol single point, 25 runs (20 atoms, spin-polarised): from 11 s to 27 s (both of those: 200 k-points) on 16 vCPUs, summing to 6.3 min.", "PBEsol relaxation, 2 runs (20 atoms, spin-polarised): 10 s (96 k-points, 5 steps) and 22 s (200 k-points, 3 steps) on 16 vCPUs (AMD EPYC).", "The learned potential PET-OMat, relaxation, and quasi-harmonic phonons in supercells (20-atom unit cell): 81 s on 4 vCPUs (Intel Xeon).", "Together these used 1.9 vCPU-hours."]}}